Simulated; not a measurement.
{"formula": "Zn3O(SO4)2", "space_group": "P2_1/m", "property": "point defect", "of": {"defect": "interstitial O"}, "method": {"name": "DD-RSH-CAM supercell at one k-point, with the atoms held where r²SCAN left them after a search in PBEsol, and corrected for its size", "program": "VASP 6.6.1, with our DFT code for the band gap and the permittivities, and pydefect 0.10.1 for the correction"}, "notes": ["Charges from +2 to −2 were calculated, in a supercell of 84 atoms whose images lie 9.9 Å apart. There, at one mean-value k-point, away from Γ, VASP relaxed 17 defect structures with PBEsol, and then, with r²SCAN, the best at each charge that the defect held. A relaxation stops, often at its first step in the second functional, once it is predicted to gain under 4 meV more in the first or 8 meV in the second, and that gain is counted. One that runs out of steps may have up to 50 meV left. The size correction (after Kumagai and Oba) uses a static permittivity of 7.2 to 14.0 by axis.", "Each charge's spin was chosen at a k-point that splits degenerate levels, and in PBEsol unless another came close there, so a higher one may be the true one. Only its likeliest places were calculated, so a lower one may have been missed. Only the nearest neighbours are listed, so longer bonds may be left out.", "The remaining notes are on the crystal's structure and ground state.", "The gap in r²SCAN is typically 20 to 30% too narrow, by our tests."], "caution": "Some of these results are doubtful; see the notes after them.", "values": {"host_band_gap_eV": 8.34, "stable_charges": [2, 1, 0, -2], "transition_levels": [{"charges": "+2/+1", "above_valence_band_eV": 1.34, "below_conduction_band_eV": 7.0}, {"charges": "+1/0", "above_valence_band_eV": 2.59, "below_conduction_band_eV": 5.75}, {"charges": "0/-2", "above_valence_band_eV": 5.09, "below_conduction_band_eV": 3.25}]}, "structure": {"cell": {"a": 7.397, "b": 6.651, "c": 7.934, "beta": 117.83}, "sites": [["Zn", "2a", 0, 0, 0], ["Zn", "2e", 0.1662, 0.25, 0.7778], ["Zn", "2e", 0.3743, 0.25, 0.2572], ["S", "2e", 0.5556, 0.25, 0.7143], ["S", "2e", 0.8489, 0.25, 0.3], ["O", "2e", 0.1301, 0.25, 0.008], ["O", "2e", 0.3983, 0.25, 0.5135], ["O", "2e", 0.4529, 0.25, 0.8351], ["O", "2e", 0.6333, 0.25, 0.2556], ["O", "2e", 0.9775, 0.25, 0.506], ["O", "4f", 0.1085, 0.5698, 0.7869], ["O", "4f", 0.3108, 0.5703, 0.2422]], "relaxed_in": "r²SCAN", "starting_structure": "a measured one from the Crystallography Open Database"}, "ground_state": {"method": "r²SCAN", "program": "our DFT code", "energy_above_hull_meV_per_atom": 6, "magnetic_order": "none"}, "notes_on_the_results": {"notes": ["VASP then ran DD-RSH-CAM on six of the defect's structures and on the perfect cell, with the atoms held. Those are the states that were stable in r²SCAN or might become so, and the hybrid hasn't tested any other charge. The valence-band top is the perfect cell's highest level, moved by r²SCAN's step from its k-point to the true top, and the gap of 8.3 eV is DD-RSH-CAM's by our DFT code. DD-RSH-CAM's share of exact exchange falls from 100% at short range to 36% at long range, which is the inverse of the crystal's electronic permittivity, and is half way between at 0.3 Å.", "As the Fermi level rises through the gap, the defect's charge goes from +2 to +1, then 0, then −2. (+2/+1) lies 1.34 eV above the valence-band top and 7.00 eV below the conduction-band bottom. (+1/0) lies 2.59 eV above the valence-band top and 5.75 eV below the conduction-band bottom. (0/−2) lies 5.09 eV above the valence-band top and 3.25 eV below the conduction-band bottom. It takes more than one electron at once (negative U), and there the charge −1 lies 0.62 eV higher.", "Counting from the valence-band top, the study from r²SCAN's energies, in HSE06's gap of 5.6 eV, has (+2/+1) at 0.15 eV; (+1/0) at 1.18 eV; (0/−1) unsettled at 2.77 eV; (−1/−2) at 3.13 eV. That puts (+2/+1) 5.47 eV, (+1/0) 4.44 eV and (−1/−2) 2.49 eV below HSE06's conduction-band bottom. That study's energy at a charge of −1 isn't plain r²SCAN's, whose self-interaction tends to spread a carrier. The trapped hole's energy is taken from its orbital, as calculated in the same structure without that carrier.", "At a charge of −2, it has 1 S at 1.72 Å and 2 Zn at 1.97 to 1.99 Å, and 3 O atoms have moved 0.5 to 0.7 Å away from it. At a charge of 0, it has 1 O at 1.49 Å, and 2 O atoms have moved 0.7 to 0.9 Å away from it. At a charge of +1, with one unpaired electron and 71% of the atoms' spin on one O, it has 1 O at 1.39 Å, and 2 O atoms have moved 0.7 to 0.8 Å away from it. At a charge of +2, it has 2 O at 1.47 Å.", "At a charge of +1, DD-RSH-CAM leaves a force of 3.5 eV/Å, net of any in the perfect cell, on an atom, so that state might gain up to some tenths of an eV by relaxing. With self-interaction taken out, the study in r²SCAN traps a hole 3.13 eV from the valence-band top, at a charge of −1. Methods can differ by half an eV or more on such a carrier, even on one structure.", "In the study in r²SCAN, the last hole at a charge of +2 is bound hardly more deeply, if at all, than one that traps itself in the perfect crystal, which gains 0.58 eV with its self-interaction avoided. So it may belong or pass to the host, and that charge may not be stable. In our tests on nine oxides of Zn, Cd or main-group metals, DD-RSH-CAM's gap was always wider than the measured one, by 0.7 eV on average. So this gap may be too wide, and levels may lie nearer one edge or both than is given."], "on_the_method": {"known_error": "This sort of defect wasn't checked systematically, but donors' levels deeper than 0.1 eV were 0.4 eV from measured ones on average, and anion vacancies' 0.2 eV."}}, "run_times": {"this_property": ["Our DFT code, r²SCAN DFPT permittivity and Born charges with their ground state (28 atoms, 36 k-points, further k-points of its own for the field's response): 20 s on 16 vCPUs (AMD EPYC).", "Our DFT code, RPA@r²SCAN dielectric matrix at one q-point with its ground state (28 atoms, 2 k-points, 1,440 empty bands, 150 eV screening cutoff): 44 s on 16 vCPUs (AMD EPYC).", "Our DFT code, DD-RSH-CAM single point (28 atoms, 20 k-points): 1.9 min on 16 vCPUs (AMD EPYC).", "Our DFT code, r²SCAN single point (28 atoms, 36 k-points): 11 s on 4 vCPUs (AMD EPYC).", "Our DFT code, HSE06 single point (28 atoms, 20 k-points): 59 s on 16 vCPUs (AMD EPYC).", "Our DFT code, r²SCAN single point with band energies (28 atoms, 64 k-points, bands at 4 k-points): 9 s on 16 vCPUs (AMD EPYC).", "Our DFT code, r²SCAN DFPT Γ-point phonons, permittivity and Born charges with their ground state (28 atoms, 36 k-points, further k-points of its own for the field's response): 91 s on 16 vCPUs (AMD EPYC).", "pydefect, finite-size charge corrections, 28 runs: 2 to 5 s each on 4 vCPUs, summing to 71 s.", "Its runs, timed or not, include those on the perfect crystal, and the semilocal search for the defect's structures."]}}